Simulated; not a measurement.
{"material": "amorphous SiO₂/largely crystalline HfO₂ with an oxide layer of 50% Sr and 50% Y", "family": "dipole layers between amorphous silica and largely crystalline hafnia", "design": {"dopant": "Sr", "codopant": "Y", "share": 50}, "added_cations_1e14_per_cm2": {"Sr": 3.63, "Y": 3.63}, "method": "Learned potentials made this structure. NEP89 quenched the two films, and PET-MAD relaxed them, and then, with every mass set to 25 u, melted the middle of the stack at 5000 K, held it at 3200 K for 4.5 ps, cooled it to 1400 K in 9 ps and then to 100 K, and relaxed it. r²SCAN at 500 eV (PAW, Γ point, dipole correction) then relaxed it for up to 12 steps, towards 0.12 eV/Å. Atoms tagged 0 stayed where the potentials put them, and those tagged 2 moved as one body. The undoped stacks' and crystalline oxides' values were calculated beforehand in the DFT code, with the same PAW files. A threshold shift is the vacuum step of a blank, which is the same stack with a layer of HfO₂, less this stack's.", "check_against_measurements": "This method missed its check: for six elements, differences between mean shifts were 0.32 V off, where 0.25 was allowed and predicting no change gives 0.44. That supports a large change's direction, and not its size. The other quantities are unchecked. Measured with Sr alone, in other stacks: the most negative of five caps of unknown dose (Kirsch et al., Applied Physics Letters, 2008), whose shifts were 0.25 to 0.6 V in size (Sivasubramani et al., VLSI Symposium 2007). Measured with Y alone, in other stacks: −0.14 V for 0.1 nm of its oxide, and −0.22 V for 0.7 nm (Zheng et al., IEEE Transactions on Electron Devices, 2022).", "limits": "There is no silicon channel, gate metal or fixed charge, and the layer was put at the interface by hand. The potentials have no explicit long-range electrostatics. PET-MAD's energies favour large dipoles more than r²SCAN's do, so it probably exaggerates differences between layers. The slab's free faces can set its gap. The melt's height is fixed by an assumed volume for each oxide, which the added thickness mostly repeats.", "note": "This is one small glass. Its step scatters from glass to glass by 0.6 to 1.2 V, depending on the layer, so only the mean of many is a prediction. A state's shares are as the DFT code divides it among the atoms, and another division would give other shares.", "zero_of_the_shifts": "The blank only adds HfO₂ to HfO₂, which should shift nothing, yet its vacuum step lies 0.26 ± 0.05 V from that of the stack with no layer, for an unknown cause. So the zero of these shifts is unsure by about that much, and those from the blank were mostly more negative than the measured ones.", "threshold_shift_of_all_cells_V": {"mean": -0.611, "standard_error": 0.078, "cells": 128, "mean_from_the_stack_with_no_layer": -0.346}, "r2SCAN": {"vacuum_step_hafnia_less_silica_eV": -0.933, "slab_gap_eV": 4.169, "highest_filled_state_shares": {"O": 0.94, "Si": 0.0, "Hf": 0.01, "Sr": 0.01, "Y": 0.04}, "lowest_empty_state_shares": {"O": 0.43, "Si": 0.01, "Hf": 0.54, "Sr": 0.01, "Y": 0.01}, "threshold_shift_V": -0.238, "largest_force_left_eV_per_angstrom": 0.083, "dopants": {"Sr": {"effective_coordination_number": 5.61, "oxygen_bond_angstrom": 2.56, "share_of_its_oxygens_on_Si": 0.52, "share_of_its_oxygens_on_Hf": 0.52}, "Y": {"effective_coordination_number": 5.48, "oxygen_bond_angstrom": 2.264, "share_of_its_oxygens_on_Si": 0.45, "share_of_its_oxygens_on_Hf": 0.55}}, "Si_O_Si_bridges": 43, "oxygens_on_one_Si": 10, "O_O_bonds": 0}, "structure_from_the_learned_potentials": {"cell_angstrom": [10.5, 10.5, 29.0], "elements": "O O O O O Si Si O O O O O O O Si O O Si O O O Si Si Si Si O O Si O O O Si O Si O O O O O O O Si O O O Si O Si O O Si Si O O Si O Si O O Si Si O O O Si O Si O O Si O Si Hf Hf Hf Hf Hf O O O O Hf O O Hf O Hf Hf Hf O O O O Hf O Hf O O O O O O O O O O O O O O O Hf Hf O Hf O Hf O O O Hf O Hf O O O O Hf O Hf O Hf Hf Hf O O O O O O O O O Hf O O Sr O Sr Y Sr O O O O O Y Sr O O Y Y", "tags": "111011110011111000011110100010110000011011011000010000010010110001100001212121212122212122111222111222212211211212212212111122111111212212212211111111111111111111", "positions_angstrom": [[3.606, 8.38, 12.948], [1.739, 7.453, 10.578], [2.328, 4.538, 10.179], [6.349, 4.383, 5.961], [6.842, 8.902, 9.564], [4.25, 6.827, 12.784], [2.37, 4.437, 11.795], [5.153, 6.822, 11.431], [3.03, 7.819, 6.314], [0.044, 4.913, 8.692], [0.017, 0.01, 10.482], [0.483, 6.267, 14.149], [9.938, 0.878, 13.036], [6.875, 4.726, 11.37], [3.09, 9.792, 12.263], [4.617, 9.996, 6.482], [5.6, 1.878, 5.968], [1.66, 4.864, 8.748], [2.139, 3.711, 7.716], [3.159, 5.645, 12.512], [7.733, 7.235, 11.446], [7.767, 3.332, 11.033], [2.419, 8.599, 9.639], [7.954, 4.515, 6.226], [6.542, 6.222, 10.899], [3.749, 8.804, 8.663], [10.024, 2.492, 7.647], [2.183, 3.877, 6.095], [6.914, 2.68, 9.831], [4.959, 3.397, 8.041], [10.169, 8.745, 12.574], [10.368, 4.884, 13.53], [3.728, 3.622, 5.665], [8.817, 10.15, 6.362], [9.662, 0.844, 5.63], [1.021, 2.878, 5.5], [1.15, 9.013, 8.66], [7.85, 2.612, 12.441], [6.484, 6.3, 9.304], [2.187, 6.271, 8.153], [0.806, 4.588, 12.205], [4.268, 2.119, 12.203], [5.723, 0.973, 8.44], [9.304, 8.437, 10.023], [2.922, 9.746, 10.685], [6.803, 7.678, 8.513], [1.872, 5.429, 5.686], [10.202, 9.527, 9.144], [5.679, 7.827, 7.344], [5.249, 2.62, 13.378], [5.149, 3.364, 6.413], [10.038, 2.383, 6.02], [9.385, 9.998, 7.863], [8.171, 4.303, 7.841], [5.798, 0.552, 6.858], [4.558, 2.231, 10.586], [9.48, 3.697, 8.589], [8.848, 3.365, 5.48], [1.648, 10.285, 12.832], [4.233, 8.568, 7.149], [7.848, 8.778, 10.843], [9.172, 3.492, 10.182], [7.244, 10.468, 6.479], [8.555, 5.945, 5.709], [9.135, 7.288, 6.428], [2.857, 2.977, 12.321], [5.471, 2.355, 9.232], [8.223, 7.359, 7.787], [0.26, 7.228, 6.606], [1.817, 6.752, 6.642], [8.934, 8.699, 5.627], [0.118, 10.256, 12.13], [0.969, 1.435, 23.084], [5.24, 5.042, 19.308], [3.563, 3.185, 21.999], [10.234, 8.354, 19.409], [8.812, 6.685, 21.976], [3.892, 3.168, 19.871], [2.447, 4.934, 21.704], [6.313, 6.862, 19.48], [7.692, 4.936, 21.691], [0.133, 5.522, 16.184], [4.934, 3.189, 23.473], [7.376, 10.18, 23.509], [6.228, 1.434, 23.095], [9.459, 10.205, 19.923], [3.564, 6.687, 21.997], [7.717, 3.301, 17.697], [8.81, 10.185, 21.975], [2.12, 3.183, 23.52], [9.39, 4.457, 17.606], [1.298, 4.919, 17.775], [1.412, 7.057, 16.519], [6.229, 4.935, 23.093], [10.178, 3.185, 23.451], [0.973, 4.933, 23.086], [6.832, 2.961, 15.937], [6.525, 8.3, 17.257], [8.973, 6.58, 16.192], [4.973, 1.441, 21.514], [4.974, 8.435, 21.512], [7.377, 6.685, 23.507], [2.119, 6.686, 23.513], [3.815, 10.191, 19.838], [7.693, 8.434, 21.688], [10.221, 1.438, 21.494], [6.73, 5.135, 17.748], [8.834, 10.278, 15.422], [10.221, 8.439, 21.496], [3.854, 5.164, 17.923], [6.264, 3.036, 19.063], [6.23, 8.433, 23.091], [7.792, 6.864, 17.879], [7.377, 3.186, 23.509], [0.972, 8.436, 23.084], [3.85, 8.377, 17.78], [3.562, 10.188, 21.996], [4.933, 10.188, 23.468], [3.821, 6.771, 19.899], [2.118, 10.186, 23.517], [2.632, 10.23, 17.797], [8.976, 6.63, 19.634], [5.15, 1.385, 19.458], [6.332, 10.298, 18.943], [10.18, 6.686, 23.45], [4.933, 6.687, 23.472], [8.93, 3.212, 19.821], [5.201, 8.52, 19.283], [0.967, 3.105, 19.6], [2.451, 6.734, 18.254], [9.005, 5.308, 12.834], [10.432, 4.779, 19.397], [8.81, 3.186, 21.976], [10.112, 1.54, 19.312], [2.445, 1.438, 21.701], [10.221, 4.934, 21.498], [4.11, 1.301, 17.739], [2.448, 8.439, 21.703], [4.971, 4.94, 21.513], [0.98, 6.578, 19.624], [10.177, 10.191, 23.45], [7.692, 1.435, 21.698], [9.016, 8.68, 17.819], [7.669, 10.125, 17.034], [2.936, 2.786, 15.848], [2.492, 10.069, 15.861], [1.16, 1.606, 14.851], [1.153, 1.116, 17.992], [0.138, 8.621, 15.186], [4.885, 1.941, 15.585], [4.71, 8.528, 15.515], [6.183, 0.093, 15.586], [1.437, 8.837, 18.59], [8.573, 1.385, 17.844], [10.407, 3.878, 14.797], [4.081, 0.529, 12.642], [10.317, 6.903, 11.567], [6.89, 4.604, 14.003], [7.639, 9.903, 11.915], [5.146, 6.549, 14.065], [7.84, 0.72, 13.636], [2.611, 3.159, 18.012]]}, "structure_after_r2SCAN": {"cell_angstrom": [10.5, 10.5, 29.0], "elements": "O O O O O Si Si O O O O O O O Si O O Si O O O Si Si Si Si O O Si O O O Si O Si O O O O O O O Si O O O Si O Si O O Si Si O O Si O Si O O Si Si O O O Si O Si O O Si O Si Hf Hf Hf Hf Hf O O O O Hf O O Hf O Hf Hf Hf O O O O Hf O Hf O O O O O O O O O O O O O O O Hf Hf O Hf O Hf O O O Hf O Hf O O O O Hf O Hf O Hf Hf Hf O O O O O O O O O Hf O O Sr O Sr Y Sr O O O O O Y Sr O O Y Y", "tags": "111011110011111000011110100010110000011011011000010000010010110001100001212121212122212122111222111222212211211212212212111122111111212212212211111111111111111111", "positions_angstrom": [[3.488, 8.366, 12.89], [1.768, 7.483, 10.583], [2.341, 4.532, 10.167], [6.349, 4.383, 5.961], [6.817, 8.953, 9.5], [4.114, 6.805, 12.693], [2.344, 4.332, 11.773], [4.935, 6.818, 11.287], [3.03, 7.819, 6.314], [0.044, 4.913, 8.692], [0.041, 0.069, 10.399], [0.506, 6.279, 13.71], [9.978, 1.124, 12.829], [6.762, 4.825, 11.356], [3.045, 9.811, 12.238], [4.617, 9.996, 6.482], [5.6, 1.878, 5.968], [1.66, 4.864, 8.748], [2.139, 3.711, 7.716], [3.045, 5.584, 12.517], [7.509, 7.402, 11.494], [7.734, 3.483, 11.03], [2.424, 8.626, 9.632], [7.954, 4.515, 6.226], [6.412, 6.32, 10.897], [3.749, 8.804, 8.663], [10.024, 2.492, 7.647], [2.183, 3.877, 6.095], [6.832, 2.724, 9.926], [4.959, 3.397, 8.041], [10.084, 8.933, 12.534], [10.282, 4.85, 13.259], [3.728, 3.622, 5.665], [8.817, 10.15, 6.362], [9.662, 0.844, 5.63], [1.021, 2.878, 5.5], [1.15, 9.013, 8.66], [7.931, 2.873, 12.473], [6.483, 6.321, 9.304], [2.187, 6.271, 8.153], [0.784, 4.216, 12.159], [4.298, 2.051, 12.071], [5.723, 0.973, 8.44], [9.255, 8.489, 10.04], [2.883, 9.804, 10.658], [6.803, 7.678, 8.513], [1.872, 5.429, 5.686], [10.202, 9.527, 9.144], [5.679, 7.827, 7.344], [5.374, 2.588, 13.123], [5.149, 3.364, 6.413], [10.038, 2.383, 6.02], [9.385, 9.998, 7.863], [8.171, 4.303, 7.841], [5.798, 0.552, 6.858], [4.446, 2.134, 10.457], [9.48, 3.697, 8.589], [8.848, 3.365, 5.48], [1.619, 10.349, 12.809], [4.233, 8.568, 7.149], [7.774, 8.889, 10.82], [9.124, 3.502, 10.154], [7.244, 10.468, 6.479], [8.555, 5.945, 5.709], [9.135, 7.288, 6.428], [2.905, 2.894, 12.277], [5.458, 2.353, 9.215], [8.223, 7.359, 7.787], [0.26, 7.228, 6.606], [1.817, 6.752, 6.642], [8.934, 8.699, 5.627], [0.105, 10.407, 12.044], [1.167, 1.803, 22.663], [5.363, 5.376, 18.891], [3.762, 3.554, 21.578], [10.433, 8.71, 18.99], [9.01, 7.053, 21.555], [4.083, 3.568, 19.458], [2.645, 5.302, 21.282], [6.518, 7.129, 19.125], [7.89, 5.304, 21.27], [0.216, 5.837, 15.777], [5.132, 3.558, 23.052], [7.574, 10.548, 23.088], [6.426, 1.802, 22.674], [9.657, 10.554, 19.487], [3.762, 7.055, 21.575], [7.842, 3.633, 17.347], [9.008, 10.553, 21.554], [2.319, 3.551, 23.099], [9.397, 5.024, 17.292], [1.398, 5.254, 17.341], [1.582, 7.338, 16.0], [6.427, 5.303, 22.672], [10.377, 3.553, 23.03], [1.171, 5.301, 22.665], [6.847, 3.052, 15.733], [6.692, 8.587, 17.01], [9.097, 6.978, 15.717], [5.172, 1.81, 21.093], [5.172, 8.804, 21.091], [7.576, 7.054, 23.086], [2.317, 7.054, 23.092], [3.989, 10.541, 19.397], [7.891, 8.803, 21.267], [10.419, 1.807, 21.073], [6.795, 5.464, 17.26], [9.072, 10.736, 15.249], [10.42, 8.807, 21.075], [3.977, 5.518, 17.492], [6.481, 3.425, 18.769], [6.428, 8.801, 22.67], [7.984, 7.1, 17.525], [7.575, 3.554, 23.088], [1.171, 8.804, 22.662], [4.023, 8.698, 17.383], [3.76, 10.556, 21.574], [5.131, 10.556, 23.046], [4.005, 7.133, 19.456], [2.316, 10.554, 23.096], [2.902, 10.582, 17.471], [9.173, 7.0, 19.268], [5.364, 1.776, 19.077], [6.52, 10.67, 18.579], [10.378, 7.054, 23.029], [5.131, 7.055, 23.051], [9.138, 3.579, 19.408], [5.411, 8.794, 18.873], [1.151, 3.466, 19.163], [2.605, 7.082, 17.767], [9.011, 5.394, 12.478], [10.604, 5.15, 18.998], [9.008, 3.554, 21.555], [10.317, 1.893, 18.9], [2.644, 1.806, 21.28], [10.419, 5.302, 21.077], [4.274, 1.744, 17.43], [2.646, 8.807, 21.282], [5.17, 5.308, 21.092], [1.18, 6.956, 19.18], [10.375, 10.559, 23.028], [7.89, 1.803, 21.277], [9.187, 8.959, 17.42], [7.831, 10.456, 16.781], [2.992, 3.111, 15.453], [3.198, 10.647, 15.523], [1.148, 1.881, 14.627], [1.351, 1.427, 17.558], [0.072, 8.918, 15.016], [4.778, 1.924, 15.239], [4.974, 8.743, 15.162], [6.42, 0.251, 15.282], [1.554, 9.176, 17.984], [8.759, 1.767, 17.516], [10.205, 4.052, 14.664], [4.114, 0.486, 12.6], [10.348, 7.07, 11.582], [6.861, 4.737, 13.935], [7.614, 10.091, 11.81], [5.122, 6.586, 13.901], [7.863, 0.975, 13.524], [2.768, 3.526, 17.582]]}, "run_times": ["melt and quench of 2 cells with the learned potential PET-MAD, 64 runs (162 atoms): 1,998 to 7,492 s each on 4 vCPUs (AMD EPYC, Intel Xeon).", "r²SCAN relaxation, 128 runs (162 atoms): 122 to 1,138 s each on 16 vCPUs (AMD EPYC, Intel Xeon).", "HSE06 single point, 4 runs (162 atoms): 464 to 1,174 s each on 16 vCPUs (AMD EPYC, Intel Xeon)."]}